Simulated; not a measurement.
{"formula": "NiPd8Au2", "space_group": "P-1", "property": "plasma frequency and Fermi velocity", "method": {"name": "r²SCAN", "program": "The DFT code and BoltzTraP2 26.3.1", "known_error": "In our tests on 28 metals, its plasma frequencies missed the measured ones by 13% in the median and were mostly too high, most of all in the magnets Fe and FeSn, at 1.7 and 2.6 times the measured."}, "notes": ["BoltzTraP2 interpolated the bands from 14822 irreducible k-points. The sums over the Fermi surface are at 300 K, without spin–orbit coupling. The plasma frequency is Drude's, unscreened. All electrons are taken to have one mean free path λ, which isn't calculated. Correlations that make electrons heavier are left out.", "These are the figures of the magnetic order that is given, and can change much with that order.", "The remaining notes are on the crystal's structure and ground state.", "r²SCAN can give a metal moments that are too large, or that the real one lacks, and can choose the wrong order."], "values": {"plasma_frequency_eV": 4.54, "rms_fermi_velocity_1e5_m_per_s": 3.79, "resistivity_times_mean_free_path_1e-16_ohm_m2": 12.2, "lowest_plasma_frequency_eV": 4.37, "highest_plasma_frequency_eV": 4.71, "resistivity_times_mean_free_path_along_best_axis_1e-16_ohm_m2": 11.2, "resistivity_times_mean_free_path_along_worst_axis_1e-16_ohm_m2": 13.3, "spin_polarisation_of_current_percent": 41}, "structure": {"cell": {"a": 4.824, "b": 4.809, "c": 7.313, "alpha": 83.86, "beta": 90.04, "gamma": 80.63}, "sites": [["Ni", "1a", 0, 0, 0], ["Pd", "2i", 0.0912, 0.4507, 0.176], ["Pd", "2i", 0.1794, 0.9073, 0.3546], ["Pd", "2i", 0.2696, 0.3656, 0.5434], ["Pd", "2i", 0.4536, 0.2684, 0.9105], ["Au", "2i", 0.3591, 0.8188, 0.7284]], "relaxed_in": "r²SCAN", "starting_structure": "a calculated one from the Alexandria database"}, "ground_state": {"method": "r²SCAN", "program": "dft", "energy_above_hull_meV_per_atom": 19, "magnetic_order": "ferromagnetic"}, "notes_on_the_results": {"notes": ["The plasma frequency is 4.71 eV at 6° from the normal to the bc plane, 4.52 at 12° from [011] and 4.37 at 23° from the normal to the ac plane, with a root mean square of 4.54.", "The resistivity times λ is 11.2 × 10⁻¹⁶ Ω m² at 12° from [10−1], 12.1 at 22° from [101] and 13.3 at 14° from the normal to the ac plane, with a harmonic mean of 12.2.", "The mean plasma frequency is 3.81 eV for the majority spin and 2.46 eV for the minority spin, which add in squares. In these sums the two spins have 0.15 and 0.68 states per eV and atom, with root-mean-square velocities of 7.45 and 2.27 × 10⁵ m/s. With one relaxation time, the current's spin polarisation is 41%, in favour of the majority spin."]}, "run_times": {"this_property": ["r²SCAN single point with band energies, 68 runs (11 atoms, 576 k-points, spin-polarised): from 75 s (bands at 346 k-points) to 2.6 min (bands at 361 k-points) on 16 vCPUs, summing to 2.0 h.", "BoltzTraP2, band interpolation and Boltzmann transport, 3 runs (11 atoms): from 17 s (21 bands, 242 irreducible k-points) to 32 s (23 bands, 1,756 irreducible k-points) on 4 vCPUs (AMD EPYC), summing to 72 s.", "BoltzTraP2, band interpolation and Boltzmann transport, 2 runs (11 atoms, 23 bands): 94 s (5,188 irreducible k-points) and 10 min (14,822 irreducible k-points) on 32 vCPUs.", "Together these used 38 vCPU-hours."]}}